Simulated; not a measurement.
{"series": "A molecule breaks one of a surface atom's bonds (the etchant: HX; the proton's relay: none; the surface: Si(100)-(2×1), with one X on each dimer atom; the site: 1; the bond: to *Ge (a back bond); the atom's end groups: X₂; the atom's bonds to the solid: 2; the earlier steps: 1 × X₂; the atom's replaced neighbours: 2 Ge)", "what_changes": "the halogen X", "about": "These values are gathered from the members' own records, and the series may have further members that aren't given here. A pair of members is compared in the methods that have both. The methods disagree on it if two put it in opposite orders, each by more than any stated margin, and it's otherwise too close to tell if one is within that margin. Signs are counted likewise. A percentage is null where the mean size is within the margin. Agreement between methods doesn't show that they're right.", "quantities": [{"quantity": "the barrier from the lowest earlier minimum on the surface to the saddle, in eV", "methods_and_checks": ["Plane-wave PAW DFT on slabs in the DFT code, with no zero-point terms. A learned potential proposed the structures, r²SCAN+rVV10 converged them, and any other method is a single point on those. Where 17 saddles from the same search were set against experiments, mostly for small molecules on silicon and metals, r²SCAN+rVV10's energy from the gas was off by 0.38 eV on average (70% of their mean size), and too low in 16. Against seven measured activation energies of eliminations from silanes, halodisilanes and germanes in the gas, r²SCAN+rVV10 with zero-point terms was off by 0.18 eV on average (8%), and missed our mark on the changes between like reactions (0.28 eV off, or about 100% of their mean size). On those molecules ωB97M-V (7%) and CCSD(T) (5%) met our marks. The highest step of one atom's removal didn't predict the measured activation energies of eight whole etches of Si and SiO₂, and missed our mark. Three of those, all by halogens or their atoms, had a stage for which no path to a stable product was found, and the other five were off by 0.8 eV on average (about 80%). RPBE has no dispersion term, so can put a state that dispersion binds, as it does a large adsorbed molecule, far too high. The methods' agreement is therefore also counted without it. A value “on a cluster” is a hybrid's on the slab, corrected to the named method on a cluster that is cut from it, and so isn't independent of that hybrid's."], "members": [{"member": "F", "r²SCAN+rVV10": 1.31, "CCSD(T) on a cluster": 1.66, "HSE06-D3(BJ)": 1.45, "rev-vdW-DF2": 1.27, "RPBE": 1.3, "ωB97M-V": 1.56}, {"member": "Cl", "note": "Its own record lists a doubt. Its layer is crowded, and the value includes that strain or its relief. A proton is held on the way by the surface's own Cl, so the surface helps this path as a base or a relay would. ", "r²SCAN+rVV10": 1.36, "CCSD(T) on a cluster": 1.58, "HSE06-D3(BJ)": 1.4, "rev-vdW-DF2": 1.22, "RPBE": 1.54, "ωB97M-V on a cluster": 1.45}], "agreement": {"margin": 0.03, "all methods but CCSD(T) on a cluster and RPBE and ωB97M-V on a cluster": {"on_each_member's_sign": {"agree": 2, "disagree": 0}, "on_each_pair's_order": {"agree": 0, "disagree": 1}}, "all methods": {"on_each_member's_sign": {"agree": 2, "disagree": 0}, "on_each_pair's_order": {"agree": 0, "disagree": 1}}, "HSE06-D3(BJ) against r²SCAN+rVV10": {"on_each_member's_sign": {"agree": 2, "disagree": 0}, "on_each_pair's_order": {"agree": 0, "disagree": 1}, "mean_difference": 0.09, "mean_absolute_difference_as_percent_of_the_mean_size": 6.7, "mean_absolute_difference_in_changes_between_members_as_percent_of_their_mean_size": 200.0}, "rev-vdW-DF2 against r²SCAN+rVV10": {"on_each_member's_sign": {"agree": 2, "disagree": 0}, "on_each_pair's_order": {"agree": 0, "disagree": 1}, "mean_difference": -0.09, "mean_absolute_difference_as_percent_of_the_mean_size": 6.7, "mean_absolute_difference_in_changes_between_members_as_percent_of_their_mean_size": 200.0}, "CCSD(T) on a cluster against r²SCAN+rVV10": {"on_each_member's_sign": {"agree": 2, "disagree": 0}, "on_each_pair's_order": {"agree": 0, "disagree": 1}, "mean_difference": 0.285, "mean_absolute_difference_as_percent_of_the_mean_size": 21.3, "mean_absolute_difference_in_changes_between_members_as_percent_of_their_mean_size": 260.0}, "RPBE against r²SCAN+rVV10": {"on_each_member's_sign": {"agree": 2, "disagree": 0}, "on_each_pair's_order": {"agree": 1, "disagree": 0}, "mean_difference": 0.085, "mean_absolute_difference_as_percent_of_the_mean_size": 7.1, "mean_absolute_difference_in_changes_between_members_as_percent_of_their_mean_size": 380.0}}}, {"quantity": "the largest rise on the whole way from the reactants to the products, any desorption included, in eV", "methods_and_checks": ["Plane-wave PAW DFT on slabs in the DFT code, with no zero-point terms. A learned potential proposed the structures, r²SCAN+rVV10 converged them, and any other method is a single point on those. Where 17 saddles from the same search were set against experiments, mostly for small molecules on silicon and metals, r²SCAN+rVV10's energy from the gas was off by 0.38 eV on average (70% of their mean size), and too low in 16. Against seven measured activation energies of eliminations from silanes, halodisilanes and germanes in the gas, r²SCAN+rVV10 with zero-point terms was off by 0.18 eV on average (8%), and missed our mark on the changes between like reactions (0.28 eV off, or about 100% of their mean size). On those molecules ωB97M-V (7%) and CCSD(T) (5%) met our marks. The highest step of one atom's removal didn't predict the measured activation energies of eight whole etches of Si and SiO₂, and missed our mark. Three of those, all by halogens or their atoms, had a stage for which no path to a stable product was found, and the other five were off by 0.8 eV on average (about 80%). RPBE has no dispersion term, so can put a state that dispersion binds, as it does a large adsorbed molecule, far too high. The methods' agreement is therefore also counted without it. A value “on a cluster” is a hybrid's on the slab, corrected to the named method on a cluster that is cut from it, and so isn't independent of that hybrid's."], "members": [{"member": "F", "r²SCAN+rVV10": 1.31, "CCSD(T) on a cluster": 1.66, "HSE06-D3(BJ)": 1.45, "rev-vdW-DF2": 1.27, "RPBE": 1.37, "ωB97M-V": 1.56}, {"member": "Cl", "note": "Its own record lists a doubt. Its layer is crowded, and the value includes that strain or its relief. A proton is held on the way by the surface's own Cl, so the surface helps this path as a base or a relay would. ", "r²SCAN+rVV10": 1.36, "CCSD(T) on a cluster": 1.58, "HSE06-D3(BJ)": 1.4, "rev-vdW-DF2": 1.22, "RPBE": 1.63, "ωB97M-V on a cluster": 1.45}], "agreement": {"margin": 0.03, "all methods but CCSD(T) on a cluster and RPBE and ωB97M-V on a cluster": {"on_each_member's_sign": {"agree": 2, "disagree": 0}, "on_each_pair's_order": {"agree": 0, "disagree": 1}}, "all methods": {"on_each_member's_sign": {"agree": 2, "disagree": 0}, "on_each_pair's_order": {"agree": 0, "disagree": 1}}, "HSE06-D3(BJ) against r²SCAN+rVV10": {"on_each_member's_sign": {"agree": 2, "disagree": 0}, "on_each_pair's_order": {"agree": 0, "disagree": 1}, "mean_difference": 0.09, "mean_absolute_difference_as_percent_of_the_mean_size": 6.7, "mean_absolute_difference_in_changes_between_members_as_percent_of_their_mean_size": 200.0}, "rev-vdW-DF2 against r²SCAN+rVV10": {"on_each_member's_sign": {"agree": 2, "disagree": 0}, "on_each_pair's_order": {"agree": 0, "disagree": 1}, "mean_difference": -0.09, "mean_absolute_difference_as_percent_of_the_mean_size": 6.7, "mean_absolute_difference_in_changes_between_members_as_percent_of_their_mean_size": 200.0}, "CCSD(T) on a cluster against r²SCAN+rVV10": {"on_each_member's_sign": {"agree": 2, "disagree": 0}, "on_each_pair's_order": {"agree": 0, "disagree": 1}, "mean_difference": 0.285, "mean_absolute_difference_as_percent_of_the_mean_size": 21.3, "mean_absolute_difference_in_changes_between_members_as_percent_of_their_mean_size": 260.0}, "RPBE against r²SCAN+rVV10": {"on_each_member's_sign": {"agree": 2, "disagree": 0}, "on_each_pair's_order": {"agree": 1, "disagree": 0}, "mean_difference": 0.165, "mean_absolute_difference_as_percent_of_the_mean_size": 12.4, "mean_absolute_difference_in_changes_between_members_as_percent_of_their_mean_size": 420.0}}}, {"quantity": "the saddle's energy from the gas, in eV", "methods_and_checks": ["Plane-wave PAW DFT on slabs in the DFT code, with no zero-point terms. A learned potential proposed the structures, r²SCAN+rVV10 converged them, and any other method is a single point on those. Where 17 saddles from the same search were set against experiments, mostly for small molecules on silicon and metals, r²SCAN+rVV10's energy from the gas was off by 0.38 eV on average (70% of their mean size), and too low in 16. Against seven measured activation energies of eliminations from silanes, halodisilanes and germanes in the gas, r²SCAN+rVV10 with zero-point terms was off by 0.18 eV on average (8%), and missed our mark on the changes between like reactions (0.28 eV off, or about 100% of their mean size). On those molecules ωB97M-V (7%) and CCSD(T) (5%) met our marks. The highest step of one atom's removal didn't predict the measured activation energies of eight whole etches of Si and SiO₂, and missed our mark. Three of those, all by halogens or their atoms, had a stage for which no path to a stable product was found, and the other five were off by 0.8 eV on average (about 80%). RPBE has no dispersion term, so can put a state that dispersion binds, as it does a large adsorbed molecule, far too high. The methods' agreement is therefore also counted without it. A value “on a cluster” is a hybrid's on the slab, corrected to the named method on a cluster that is cut from it, and so isn't independent of that hybrid's."], "members": [{"member": "F", "r²SCAN+rVV10": 0.94, "CCSD(T) on a cluster": 1.35, "HSE06-D3(BJ)": 1.2, "rev-vdW-DF2": 1.0, "RPBE": 1.37, "ωB97M-V": 1.22}, {"member": "Cl", "note": "Its own record lists a doubt. Its layer is crowded, and the value includes that strain or its relief. A proton is held on the way by the surface's own Cl, so the surface helps this path as a base or a relay would. ", "r²SCAN+rVV10": 1.18, "CCSD(T) on a cluster": 1.41, "HSE06-D3(BJ)": 1.22, "rev-vdW-DF2": 1.07, "RPBE": 1.63, "ωB97M-V on a cluster": 1.28}], "agreement": {"margin": 0.03, "all methods but CCSD(T) on a cluster and RPBE and ωB97M-V on a cluster": {"on_each_member's_sign": {"agree": 2, "disagree": 0}, "on_each_pair's_order": {"agree": 0, "disagree": 0, "too_close_to_tell": 1}}, "all methods": {"on_each_member's_sign": {"agree": 2, "disagree": 0}, "on_each_pair's_order": {"agree": 0, "disagree": 0, "too_close_to_tell": 1}}, "HSE06-D3(BJ) against r²SCAN+rVV10": {"on_each_member's_sign": {"agree": 2, "disagree": 0}, "on_each_pair's_order": {"agree": 0, "disagree": 0, "too_close_to_tell": 1}, "mean_difference": 0.15, "mean_absolute_difference_as_percent_of_the_mean_size": 14.2, "mean_absolute_difference_in_changes_between_members_as_percent_of_their_mean_size": 91.7}, "rev-vdW-DF2 against r²SCAN+rVV10": {"on_each_member's_sign": {"agree": 2, "disagree": 0}, "on_each_pair's_order": {"agree": 1, "disagree": 0}, "mean_difference": -0.025, "mean_absolute_difference_as_percent_of_the_mean_size": 8.0, "mean_absolute_difference_in_changes_between_members_as_percent_of_their_mean_size": 70.8}, "CCSD(T) on a cluster against r²SCAN+rVV10": {"on_each_member's_sign": {"agree": 2, "disagree": 0}, "on_each_pair's_order": {"agree": 1, "disagree": 0}, "mean_difference": 0.32, "mean_absolute_difference_as_percent_of_the_mean_size": 30.2, "mean_absolute_difference_in_changes_between_members_as_percent_of_their_mean_size": 75.0}, "RPBE against r²SCAN+rVV10": {"on_each_member's_sign": {"agree": 2, "disagree": 0}, "on_each_pair's_order": {"agree": 1, "disagree": 0}, "mean_difference": 0.44, "mean_absolute_difference_as_percent_of_the_mean_size": 41.5, "mean_absolute_difference_in_changes_between_members_as_percent_of_their_mean_size": 8.3}}}, {"quantity": "the adsorption energy, in eV", "methods_and_checks": ["Plane-wave PAW DFT on slabs in the DFT code, with no zero-point terms. A learned potential proposed the structures, r²SCAN+rVV10 converged them, and any other method is a single point on those. Where 17 saddles from the same search were set against experiments, mostly for small molecules on silicon and metals, r²SCAN+rVV10's energy from the gas was off by 0.38 eV on average (70% of their mean size), and too low in 16. Against seven measured activation energies of eliminations from silanes, halodisilanes and germanes in the gas, r²SCAN+rVV10 with zero-point terms was off by 0.18 eV on average (8%), and missed our mark on the changes between like reactions (0.28 eV off, or about 100% of their mean size). On those molecules ωB97M-V (7%) and CCSD(T) (5%) met our marks. The highest step of one atom's removal didn't predict the measured activation energies of eight whole etches of Si and SiO₂, and missed our mark. Three of those, all by halogens or their atoms, had a stage for which no path to a stable product was found, and the other five were off by 0.8 eV on average (about 80%). RPBE has no dispersion term, so can put a state that dispersion binds, as it does a large adsorbed molecule, far too high. The methods' agreement is therefore also counted without it. A value “on a cluster” is a hybrid's on the slab, corrected to the named method on a cluster that is cut from it, and so isn't independent of that hybrid's."], "members": [{"member": "F", "r²SCAN+rVV10": -0.37, "CCSD(T) on a cluster": -0.3, "HSE06-D3(BJ)": -0.25, "rev-vdW-DF2": -0.28, "RPBE": 0.07, "ωB97M-V": -0.35}, {"member": "Cl", "note": "Its own record lists a doubt. Its layer is crowded, and the value includes that strain or its relief.", "r²SCAN+rVV10": -0.18, "CCSD(T) on a cluster": -0.17, "HSE06-D3(BJ)": -0.18, "rev-vdW-DF2": -0.16, "RPBE": 0.09, "ωB97M-V on a cluster": -0.17}], "agreement": {"margin": 0.03, "all methods but CCSD(T) on a cluster and RPBE and ωB97M-V on a cluster": {"on_each_member's_sign": {"agree": 2, "disagree": 0}, "on_each_pair's_order": {"agree": 1, "disagree": 0}}, "all methods": {"on_each_member's_sign": {"agree": 0, "disagree": 2}, "on_each_pair's_order": {"agree": 0, "disagree": 0, "too_close_to_tell": 1}}, "HSE06-D3(BJ) against r²SCAN+rVV10": {"on_each_member's_sign": {"agree": 2, "disagree": 0}, "on_each_pair's_order": {"agree": 1, "disagree": 0}, "mean_difference": 0.06, "mean_absolute_difference_as_percent_of_the_mean_size": 21.8, "mean_absolute_difference_in_changes_between_members_as_percent_of_their_mean_size": 63.2}, "rev-vdW-DF2 against r²SCAN+rVV10": {"on_each_member's_sign": {"agree": 2, "disagree": 0}, "on_each_pair's_order": {"agree": 1, "disagree": 0}, "mean_difference": 0.055, "mean_absolute_difference_as_percent_of_the_mean_size": 20.0, "mean_absolute_difference_in_changes_between_members_as_percent_of_their_mean_size": 36.8}, "CCSD(T) on a cluster against r²SCAN+rVV10": {"on_each_member's_sign": {"agree": 2, "disagree": 0}, "on_each_pair's_order": {"agree": 1, "disagree": 0}, "mean_difference": 0.04, "mean_absolute_difference_as_percent_of_the_mean_size": 14.5, "mean_absolute_difference_in_changes_between_members_as_percent_of_their_mean_size": 31.6}, "RPBE against r²SCAN+rVV10": {"on_each_member's_sign": {"agree": 0, "disagree": 2}, "on_each_pair's_order": {"agree": 0, "disagree": 0, "too_close_to_tell": 1}, "mean_difference": 0.355, "mean_absolute_difference_as_percent_of_the_mean_size": 129.1, "mean_absolute_difference_in_changes_between_members_as_percent_of_their_mean_size": 89.5}}}, {"quantity": "the reaction energy, in eV", "methods_and_checks": ["Plane-wave PAW DFT on slabs in the DFT code, with no zero-point terms. A learned potential proposed the structures, r²SCAN+rVV10 converged them, and any other method is a single point on those. Where 17 saddles from the same search were set against experiments, mostly for small molecules on silicon and metals, r²SCAN+rVV10's energy from the gas was off by 0.38 eV on average (70% of their mean size), and too low in 16. Against seven measured activation energies of eliminations from silanes, halodisilanes and germanes in the gas, r²SCAN+rVV10 with zero-point terms was off by 0.18 eV on average (8%), and missed our mark on the changes between like reactions (0.28 eV off, or about 100% of their mean size). On those molecules ωB97M-V (7%) and CCSD(T) (5%) met our marks. The highest step of one atom's removal didn't predict the measured activation energies of eight whole etches of Si and SiO₂, and missed our mark. Three of those, all by halogens or their atoms, had a stage for which no path to a stable product was found, and the other five were off by 0.8 eV on average (about 80%). RPBE has no dispersion term, so can put a state that dispersion binds, as it does a large adsorbed molecule, far too high. The methods' agreement is therefore also counted without it. A value “on a cluster” is a hybrid's on the slab, corrected to the named method on a cluster that is cut from it, and so isn't independent of that hybrid's."], "members": [{"member": "F", "r²SCAN+rVV10": -1.16, "CCSD(T) on a cluster": -1.1, "HSE06-D3(BJ)": -0.91, "rev-vdW-DF2": -0.97, "RPBE": -0.61, "ωB97M-V": -1.14}, {"member": "Cl", "note": "Its own record lists a doubt. Its layer is crowded, and the value includes that strain or its relief.", "r²SCAN+rVV10": -1.03, "CCSD(T) on a cluster": -0.99, "HSE06-D3(BJ)": -0.95, "rev-vdW-DF2": -0.83, "RPBE": -0.23, "ωB97M-V on a cluster": -1.07}], "agreement": {"margin": 0.03, "all methods but CCSD(T) on a cluster and RPBE and ωB97M-V on a cluster": {"on_each_member's_sign": {"agree": 2, "disagree": 0}, "on_each_pair's_order": {"agree": 0, "disagree": 1}}, "all methods": {"on_each_member's_sign": {"agree": 2, "disagree": 0}, "on_each_pair's_order": {"agree": 0, "disagree": 1}}, "HSE06-D3(BJ) against r²SCAN+rVV10": {"on_each_member's_sign": {"agree": 2, "disagree": 0}, "on_each_pair's_order": {"agree": 0, "disagree": 1}, "mean_difference": 0.165, "mean_absolute_difference_as_percent_of_the_mean_size": 15.1, "mean_absolute_difference_in_changes_between_members_as_percent_of_their_mean_size": 130.8}, "rev-vdW-DF2 against r²SCAN+rVV10": {"on_each_member's_sign": {"agree": 2, "disagree": 0}, "on_each_pair's_order": {"agree": 1, "disagree": 0}, "mean_difference": 0.195, "mean_absolute_difference_as_percent_of_the_mean_size": 17.8, "mean_absolute_difference_in_changes_between_members_as_percent_of_their_mean_size": 7.7}, "CCSD(T) on a cluster against r²SCAN+rVV10": {"on_each_member's_sign": {"agree": 2, "disagree": 0}, "on_each_pair's_order": {"agree": 1, "disagree": 0}, "mean_difference": 0.05, "mean_absolute_difference_as_percent_of_the_mean_size": 4.6, "mean_absolute_difference_in_changes_between_members_as_percent_of_their_mean_size": 15.4}, "RPBE against r²SCAN+rVV10": {"on_each_member's_sign": {"agree": 2, "disagree": 0}, "on_each_pair's_order": {"agree": 1, "disagree": 0}, "mean_difference": 0.675, "mean_absolute_difference_as_percent_of_the_mean_size": 61.6, "mean_absolute_difference_in_changes_between_members_as_percent_of_their_mean_size": 192.3}}}]}